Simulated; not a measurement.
{"formula": "BiSbSe3", "space_group": "Pnma", "property": "point defect", "of": {"defect": "N on Se's site", "site": ["Se", "4c", 0.2105, 0.25, 0.3049]}, "method": {"name": "HSE06 supercell at one k-point, with the atoms held where r²SCAN+rVV10 left them after a search in PBEsol, and corrected for its size", "program": "VASP 6.6.1, with our DFT code for the band gap and the permittivities, and pydefect 0.10.1 for the correction", "known_error": "Only two deep acceptors' levels were checked, which were 0.06 and 0.13 eV deeper than measured."}, "notes": ["Charges from +3 to −1 were calculated, in a supercell of 60 atoms whose images lie 11.6 Å apart. There, at one mean-value k-point, away from Γ, VASP relaxed 18 defect structures with PBEsol, and then, with r²SCAN+rVV10, the best at each charge that the defect held. A relaxation stops, often at its first step in the second functional, once it is predicted to gain under 4 meV more in the first or 8 meV in the second, and that gain is counted. One that runs out of steps may have up to 50 meV left. The size correction (after Kumagai and Oba) uses a static permittivity of 16 to 128 by axis. Of three sites it is on the one that is lowest at a charge of −1, by 0.09 and 0.36 eV in PBEsol. Its other charges were started only there, and on another site its levels may differ.", "Only the nearest neighbours are listed, so longer bonds may be left out.", "The remaining notes are on the crystal's structure and ground state.", "The ground state's band edges weren't searched for again with spin–orbit coupling, so its gap with that may be too wide. The ground state's two gaps alone don't show whether spin–orbit coupling has inverted the bands.", "Without spin–orbit coupling, the gap in r²SCAN+rVV10 of a compound of Pb, Bi or Po can be far wider than the real one, as it is in PbTe and Bi₂Te₃.", "With spin–orbit coupling a gap in r²SCAN+rVV10 is usually too narrow, unless the bands are inverted, so it needn't be nearer the real one than the gap without."], "caution": "Some of these results are doubtful; see the notes after them.", "values": {"host_band_gap_eV": 1.34, "stable_charges": [3, -1], "transition_levels": [{"charges": "+3/-1", "above_valence_band_eV": 0.31, "below_conduction_band_eV": 1.03}]}, "structure": {"cell": {"a": 11.902, "b": 4.065, "c": 11.578}, "sites": [["Bi", "4c", 0.0098, 0.25, 0.1671], ["Sb", "4c", 0.3517, 0.25, 0.9546], ["Se", "4c", 0.0543, 0.25, 0.6293], ["Se", "4c", 0.2105, 0.25, 0.3049], ["Se", "4c", 0.3728, 0.25, 0.5556]], "relaxed_in": "r²SCAN+rVV10", "starting_structure": "a calculated one from the Materials Project"}, "ground_state": {"method": "r²SCAN+rVV10", "program": "our DFT code", "energy_above_hull_meV_per_atom": 5, "magnetic_order": "none"}, "notes_on_the_results": {"notes": ["VASP then ran HSE06 on five of the defect's structures and on the perfect cell, with the atoms held. Those are the states that were stable in r²SCAN or might become so, and the hybrid hasn't tested any other charge. The valence-band top is the perfect cell's highest level, moved by r²SCAN's step from its k-point to the true top, and the gap of 1.3 eV is HSE06's by our DFT code. These values leave out spin–orbit coupling, which narrows the ground state's gap by 0.29 eV.", "As the Fermi level rises through the gap, the defect's charge goes from +3 to −1. (+3/−1) lies 0.31 eV above the valence-band top and 1.03 eV below the conduction-band bottom. It takes more than one electron at once (negative U), and there the charge +2 lies 0.13 eV higher, +1 lies 0.13 eV higher and 0 lies 0.30 eV higher by a hydrogen-like estimate.", "Counting from the valence-band top, the study from r²SCAN+rVV10's energies, in the same gap, has (+3/−1) at 0.22 eV. Not all of that study's levels are settled.", "At a charge of −1, it has 2 Sb at 2.10 Å and 1 Bi at 2.27 Å, where Se had 2 Sb at 2.77 Å and 1 Bi at 2.87 Å, and lies 0.6 Å off the site. At a charge of +3, it has 1 Se at 1.85 Å and 2 Sb at 2.09 to 2.44 Å, where Se had 2 Sb at 2.77 Å and 1 Bi at 2.87 Å (of which 1 Bi is now 4.46 Å away), and lies 1.7 Å off the site."]}, "run_times": {"this_property": ["Our DFT code, r²SCAN single point (20 atoms, 20 k-points): 20 s on 4 vCPUs (Intel Xeon 6975P-C).", "Our DFT code, r²SCAN single point (20 atoms, 84 k-points): 15 s on 16 vCPUs (AMD EPYC).", "Our DFT code, r²SCAN single point with band energies, 3 runs (20 atoms, 20 k-points): from 13 s (bands at 22 k-points) to 21 s (bands at 54 k-points) on 16 vCPUs (AMD EPYC), summing to 50 s.", "Our DFT code, r²SCAN single point with band energies, 3 runs (20 atoms): from 18 s (20 k-points, bands at 10 k-points) to 28 s (32 k-points, bands at 4 k-points) on 4 vCPUs, summing to 72 s.", "Our DFT code, HSE06 single point with band energies (20 atoms, 32 k-points, bands at 3 k-points): 4.4 min on 32 vCPUs (AMD EPYC).", "Our DFT code, r²SCAN DFPT Γ-point phonons, permittivity and Born charges with their ground state (20 atoms, 40 k-points, further k-points of its own for the field's response): 49 min on 4 vCPUs (AMD EPYC 7R43).", "pydefect, finite-size charge corrections, 26 runs: 2 to 3 s each on 4 vCPUs (AMD EPYC), summing to 67 s.", "Its runs, timed or not, include those on the perfect crystal, and the semilocal search for the defect's structures."]}}